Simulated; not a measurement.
{"formula": "Rh3Te2", "space_group": "Cmcm", "property": "phonon spectrum", "method": {"name": "harmonic phonons by finite displacements in r²SCAN", "program": "The DFT code for the forces and phonopy 4.13 for the interpolation, with our own scripts for the force constants and sums", "known_error": "In our tests on crystals that r²SCAN makes metals without moments, the entropy at 298 K was typically 2% from the measured one and at worst 13% too low (13 crystals), the highest optical frequency at Γ, without any longitudinal shift, typically 4% and at worst 14% (14), and the zone's boundary wasn't tested."}, "notes": ["The force constants are from frozen waves at 14 distinct wavevectors, on a superlattice that is at least 14 Å across.", "The electrons are smeared by 0.15 eV, which weakens any anomaly that comes from the Fermi surface.", "The sums over the modes are given whether or not the crystal survives to each temperature, and leave out anharmonicity, thermal expansion and the electrons' part.", "The k-points can move a metal's low modes far: in our tests a denser mesh raised one by half in one metal, and made a large imaginary one real in another.", "An instability that the Fermi surface causes between the calculated wavevectors could be missed, as could a weak one to a uniform strain.", "The Debye temperature is that of a Debye spectrum with the same mean frequency, and can lie far from the usual one, which rests on the sound waves.", "The dispersion's lines are in the reciprocal axes of the conventional cell, and run from Γ up to the wave that doubles the primitive cell. A point with * is interpolated, which is least sure for the lowest branches, and can make a real mode imaginary.", "Wavevectors q are in the reciprocal axes of the conventional cell. After ≡ comes the shortest equivalent one.", "The values leave out spin–orbit coupling.", "The remaining notes are on the crystal's structure and ground state.", "A real form can lie above another if it is made at high pressure or temperature. DFT can also misrank two forms, as r²SCAN puts rutile above anatase, and hcp Co above bcc."], "values": {"has_imaginary_modes": false, "highest_frequency_cm-1": 217, "optical_frequencies_at_gamma_cm-1": [46, 77, 79, 84, 98, 108, 109, 115, 125, 126, 126, 127, 137, 138, 148, 150, 157, 157, 159, 168, 176, 180, 183, 195, 199, 206, 213], "frequencies_at_zone_boundary_cm-1": {"q = (1/2, 1/2, 0)": [41, 73, 74, 79, 86, 87, 90, 98, 106, 108, 111, 113, 114, 121, 124, 131, 136, 138, 142, 146, 153, 171, 175, 182, 185, 186, 199, 206, 211, 213], "q = (0, 0, 1/2)": [47, 47, 52, 52, 75, 75, 99, 99, 105, 105, 108, 108, 126, 126, 134, 134, 136, 136, 145, 145, 163, 163, 172, 172, 178, 178, 199, 199, 210, 210], "q = (1, 0, 0) ≡ (0, 1, 0)": [48, 54, 60, 62, 65, 79, 96, 99, 102, 106, 106, 107, 110, 117, 120, 137, 141, 143, 146, 159, 162, 170, 178, 180, 182, 182, 197, 200, 204, 210], "q = (1, 0, 1/2) ≡ (0, 1, 1/2)": [56, 56, 69, 69, 74, 74, 81, 81, 100, 100, 114, 114, 123, 123, 141, 141, 142, 142, 145, 145, 156, 156, 170, 170, 179, 179, 201, 201, 210, 210], "q = (1/2, 1/2, 1/2)": [59, 59, 72, 72, 80, 80, 91, 91, 102, 102, 105, 105, 122, 122, 132, 132, 138, 138, 145, 145, 158, 158, 182, 182, 189, 189, 195, 195, 216, 216]}, "dispersion_cm-1": {"(ζ, 0, 0)": {"ζ = 0": [0, 0, 0, 46, 77, 79, 84, 98, 108, 109, 115, 125, 126, 126, 127, 137, 138, 148, 150, 157, 157, 159, 168, 176, 180, 183, 195, 199, 206, 213], "ζ = 1/2": [37, 74, 76, 76, 80, 95, 97, 98, 99, 102, 109, 115, 116, 119, 127, 133, 136, 139, 140, 145, 152, 171, 175, 181, 185, 185, 198, 206, 211, 213], "ζ = 1": [48, 54, 60, 62, 65, 79, 96, 99, 102, 106, 106, 107, 110, 117, 120, 137, 141, 143, 146, 159, 162, 170, 178, 180, 182, 182, 197, 200, 204, 210]}, "(0, ζ, 0)": {"ζ = 0": [0, 0, 0, 46, 77, 79, 84, 98, 108, 109, 115, 125, 126, 126, 127, 137, 138, 148, 150, 157, 157, 159, 168, 176, 180, 183, 195, 199, 206, 213], "ζ = 1/2": [29, 33, 50, 59, 72, 83, 85, 88, 106, 107, 110, 110, 117, 124, 134, 138, 138, 144, 146, 160, 160, 164, 175, 177, 181, 182, 196, 200, 203, 212], "ζ = 1": [48, 54, 60, 62, 65, 79, 96, 99, 102, 106, 106, 107, 110, 117, 120, 137, 141, 143, 146, 159, 162, 170, 178, 180, 182, 182, 197, 200, 204, 210]}, "(0, 0, ζ)": {"ζ = 0": [0, 0, 0, 46, 77, 79, 84, 98, 108, 109, 115, 125, 126, 126, 127, 137, 138, 148, 150, 157, 157, 159, 168, 176, 180, 183, 195, 199, 206, 213], "ζ = 1/4*": [25, 27, 52, 55, 64, 73, 90, 98, 103, 108, 119, 122, 125, 126, 130, 138, 138, 140, 145, 148, 157, 164, 169, 177, 179, 180, 195, 203, 205, 213], "ζ = 1/2": [47, 47, 52, 52, 75, 75, 99, 99, 105, 105, 108, 108, 126, 126, 134, 134, 136, 136, 145, 145, 163, 163, 172, 172, 178, 178, 199, 199, 210, 210]}}, "density_of_states": {"bin_width_cm-1": 20, "percent_of_modes": [0, 1, 5, 10, 12, 15, 15, 12, 10, 11, 9]}, "mean_frequency_cm-1": 132, "mean_frequency_by_element_cm-1": {"Rh": 130, "Te": 136}, "debye_temperature_of_the_mean_frequency_K": 254, "widest_gap_cm-1": 0, "zero_point_energy_meV_per_atom": 24.6, "vibrational_free_energy_meV_per_atom": {"50 K": 24, "100 K": 19, "200 K": -4, "298 K": -39, "600 K": -189, "1000 K": -447}, "vibrational_entropy_J_per_K_mol_atoms": {"50 K": 4.6, "100 K": 14.4, "200 K": 29.0, "298 K": 38.4, "600 K": 55.5, "1000 K": 68.2}, "isochoric_heat_capacity_J_per_K_mol_atoms": {"50 K": 9.5, "100 K": 18.4, "200 K": 23.0, "298 K": 24.0, "600 K": 24.7, "1000 K": 24.9}, "isochoric_specific_heat_at_298_K_J_per_g_K": 0.213, "mean_on_site_force_constant_N_per_m": {"Rh": 115, "Te": 156}, "rms_displacement_along_one_axis_at_298_K_Å": {"Rh": 0.085, "Te": 0.075}, "rms_displacement_along_one_axis_at_0_K_Å": {"Rh": 0.038, "Te": 0.034}, "rms_displacement_by_axis_at_298_K_Å": {"Rh": {"a": 0.099, "b": 0.078, "c": 0.074}, "Te": {"a": 0.075, "b": 0.076, "c": 0.075}}}, "structure": {"cell": {"a": 3.705, "b": 12.541, "c": 7.763}, "sites": [["Rh", "4c", 0, 0.4635, 0.25], ["Rh", "8f", 0, 0.3391, 0.5599], ["Te", "4a", 0, 0, 0], ["Te", "4c", 0, 0.2535, 0.25]], "relaxed_in": "r²SCAN", "starting_structure": "a measured one from the Crystallography Open Database"}, "ground_state": {"method": "r²SCAN", "program": "dft", "energy_above_hull_meV_per_atom": 36, "magnetic_order": "none"}, "notes_on_the_results": {"notes": ["The zone's boundary is listed only where a wave doubles the cell. The softest mode there has 60% of its kinetic energy on Rh and 40% on Te. Rh moves furthest.", "The spectrum has no gap wider than 6 cm⁻¹.", "The remaining notes are on the crystal's structure and ground state.", "Another structure of this formula, one from Alexandria in space group P2_1/m, lies 26 meV per atom below the crystal."]}, "run_times": {"this_property": ["r²SCAN single point, 100 runs: from 25 s (10 atoms, 640 k-points) to 9.8 min (40 atoms, 160 k-points) on 16 vCPUs, summing to 6.2 h.", "phonopy, phonon spectrum and thermal properties from given force constants (10 atoms): 2 s on 4 vCPUs (AMD EPYC).", "phonopy, phonon density of states from given force constants (10 atoms): 2 s on 4 vCPUs (AMD EPYC).", "phonopy, phonon dispersion from given force constants (10 atoms): 2 s on 4 vCPUs (AMD EPYC).", "Together these used 99 vCPU-hours."]}}